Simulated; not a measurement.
{"formula": "HfCu2Zn10", "space_group": "Fmmm", "property": "electric field gradients and quadrupole couplings", "method": {"name": "r²SCAN", "program": "dft", "known_error": "In our tests on 74 crystals, 83 quadrupole couplings of various elements lay typically 10% from the measured ones, and within 25% four times in five, though small ones can be far off."}, "notes": ["The gradients are for atoms at rest. Vzz is the tensor's principal value of largest size. A coupling is the size of eQVzz/h, for the isotope's tabulated quadrupole moment Q (Stone, IAEA, INDC(NDS)-0833, 2021). A site's number counts its element's sites in the structure's order.", "Spin–orbit coupling is left out, which can move the gradients at and beside Hf. In our tests it moved some heavy elements' by next to nothing, and Bi's in Bi₂Se₃ by over half."], "caution": "Some of these results are doubtful; see the notes after them.", "structure": {"cell": {"a": 4.977, "b": 12.082, "c": 12.136}, "sites": [["Hf", "4a", 0, 0, 0], ["Cu", "8e", 0.25, 0.25, 0], ["Zn", "8d", 0.25, 0, 0.25], ["Zn", "16m", 0, 0.1081, 0.3954], ["Zn", "16m", 0, 0.1774, 0.1703]], "relaxed_in": "r²SCAN", "starting_structure": "a calculated one from the Alexandria database"}, "values": {"sites": {"Hf": {"Vzz_1e21_V_per_m2": -5.72, "asymmetry": 0.03, "isotope": "177Hf", "quadrupole_coupling_size_MHz": 466, "highest_NQR_line_MHz": 99.8}, "Cu": {"Vzz_1e21_V_per_m2": -1.52, "asymmetry": 0.91, "Vzz_axis": "towards a neighbouring Cu", "isotope": "63Cu", "quadrupole_coupling_size_MHz": 8.1, "highest_NQR_line_MHz": 4.58}, "Zn1": {"Vzz_1e21_V_per_m2": 1.88, "asymmetry": 0.56, "isotope": "67Zn", "quadrupole_coupling_size_MHz": 5.55, "highest_NQR_line_MHz": 1.58}, "Zn2": {"Vzz_1e21_V_per_m2": 2.8, "asymmetry": 0.47, "isotope": "67Zn", "quadrupole_coupling_size_MHz": 8.26, "highest_NQR_line_MHz": 2.38}, "Zn3": {"Vzz_1e21_V_per_m2": 3.14, "asymmetry": 0.46, "isotope": "67Zn", "quadrupole_coupling_size_MHz": 9.26, "highest_NQR_line_MHz": 2.68}}}, "ground_state": {"method": "r²SCAN", "program": "dft", "energy_above_hull_meV_per_atom": 6, "magnetic_order": "none"}, "notes_on_the_results": {"notes": ["By Löwdin's projections, Cu's d orbitals hold 9.80 electrons, and dxy + dx²−y² − (dxz + dyz)/2 − dz² is +0.01, with z along the axis of Vzz. These counts move charge from anions to cations, so they compare only between sites with like neighbours, and to about 0.03 electron. A positive imbalance makes Vzz more positive, but uneven p orbitals, which aren't counted, often outweigh it.", "At Hf, Zn1, Zn2 and Zn3, a coarser mesh of k-points may change the gradient by up to a quarter, or by 0.04 × 10²¹ V/m² where it is small.", "Where the asymmetry is near 1, Vzz's sign and axis say little."]}, "run_times": {"this_property": ["r²SCAN single point with electric field gradients, 2 runs (13 atoms): 14 s (500 k-points) and 30 s (1,215 k-points) on 16 vCPUs (AMD EPYC).", "r²SCAN single point (13 atoms, 500 k-points): 22 s on 16 vCPUs (AMD EPYC).", "Together these used 18 vCPU-minutes."]}}